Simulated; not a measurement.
{"formula": "LaPdZnSi2", "space_group": "I-4m2", "property": "Bader charges", "method": {"name": "r²SCAN, with Bader's analysis of the density", "program": "our DFT code", "known_error": "In our tests on over 100 crystals, our DFT code's and VASP's mean charges of an element differed by 0.01 e in the median, and by about 0.3 e at most, in perchlorates, where our DFT code's match a calculation with all the electrons."}, "notes": ["A Bader charge is not an oxidation state: in a salt it's usually smaller, and in an alloy it also counts how the atoms share the space.", "Our own script averages the atoms' charges, and gives any maximum of the density on a bond between two like atoms of a non-metal or metalloid to those atoms.", "Electrons between the atoms, as in an electride, count as an atom's unless the density has a maximum there."], "values": {"mean_charges_e": {"La": 1.51, "Pd": -0.83, "Zn": 0.14, "Si": -0.41}, "mean_basin_volumes_Å3": {"La": 21.0, "Pd": 19.9, "Zn": 14.1, "Si": 18.1}}, "structure": {"cell": {"a": 4.205, "c": 10.301}, "sites": [["La", "2a", 0, 0, 0], ["Pd", "2c", 0, 0.5, 0.25], ["Zn", "2d", 0, 0.5, 0.75], ["Si", "4e", 0, 0, 0.383]], "relaxed_in": "r²SCAN", "starting_structure": "a calculated one, made by putting other elements into a structure from the Materials Project or the Crystallography Open Database and relaxing it with the learned potential PET-OMat"}, "ground_state": {"method": "r²SCAN", "program": "our DFT code", "energy_above_hull_meV_per_atom": 0, "magnetic_order": "none"}, "run_times": {"this_property": ["Our DFT code, r²SCAN single point with Bader charges (5 atoms, 972 k-points): 12 s on 4 vCPUs (AMD EPYC)."]}}